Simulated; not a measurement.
{"formula": "PbIBr", "space_group": "Pnma", "property": "spin–orbit splittings at the band edges", "method": {"name": "r²SCAN with spin–orbit coupling", "program": "dft", "known_error": "In our tests on 11 semiconductors with no atom heavier than tellurium, r²SCAN's split-off energies were typically 5% under the measured ones (in Carrier and Wei, arXiv:cond-mat/0403409), while its gaps are usually too narrow, and its spin splittings have had only one test against measurement (Sakano et al., arXiv:1205.3005)."}, "notes": ["The bands, and so the gap, were made self-consistent with spin–orbit coupling, with no atom moved.", "The crystal has an inversion, which with time reversal keeps every level twofold, so no band's spins are split.", "Coordinates of k are in the reciprocal axes of the conventional cell.", "The remaining notes are on the crystal's structure and ground state.", "Without spin–orbit coupling, the gap in r²SCAN+rVV10 of a halide of Tl or Pb is typically about 10% too narrow.", "With spin–orbit coupling a gap in r²SCAN+rVV10 is usually too narrow, so it needn't be nearer the real one than the gap without."], "values": {"r²SCAN_gap_without_the_coupling_eV": 2.88, "r²SCAN_gap_with_the_coupling_eV": 2.11, "valence_top_at": "zone-boundary point k = (0, 0.5, 0.5)", "conduction_bottom_at": "Γ", "valence_spin_splitting_meV": 0, "valence_spin_splitting_coefficient_α_eV_Å": 0, "conduction_spin_splitting_meV": 0, "conduction_spin_splitting_coefficient_α_eV_Å": 0}, "structure": {"cell": {"a": 8.664, "b": 4.443, "c": 10.485}, "sites": [["Pb", "4c", 0.1639, 0.25, 0.1546], ["I", "4c", 0.0004, 0.25, 0.6708], ["Br", "4c", 0.3428, 0.25, 0.4464]], "relaxed_in": "r²SCAN+rVV10", "starting_structure": "a calculated one from the Materials Project"}, "ground_state": {"method": "r²SCAN+rVV10", "program": "dft", "energy_above_hull_meV_per_atom": 0, "magnetic_order": "none"}, "notes_on_the_results": {"notes": ["Without the coupling, neither edge is a threefold level that lies clear of the other bands, so no split-off energy is given."]}, "run_times": {"this_property": ["r²SCAN single point, 2 runs (12 atoms): 7 s (45 k-points) and 16 s (108 k-points) on 4 vCPUs (AMD EPYC).", "r²SCAN single point with band energies, 2 runs (12 atoms, 45 k-points): 15 s (bands at 64 k-points) and 23 s (bands at 39 k-points) on 4 vCPUs.", "r²SCAN single point with band energies (12 atoms, 45 k-points, bands at 27 k-points): 3 s on one H100 GPU.", "r²SCAN+SOC single point with band energies (12 atoms, 45 k-points, with a search for the band edges over many further k-points): 20 s on 16 vCPUs (AMD EPYC).", "Together these used 9.4 vCPU-minutes and 3 s of an H100."]}}